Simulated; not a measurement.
{"formula": "Ru4AlGe3", "space_group": "P4/mmm", "property": "electric field gradients and quadrupole couplings", "method": {"name": "r²SCAN", "program": "dft", "known_error": "In our tests on 74 crystals, 83 quadrupole couplings of various elements lay typically 10% from the measured ones, and within 25% four times in five, though small ones can be far off."}, "notes": ["The gradients are for atoms at rest. Vzz is the tensor's principal value of largest size. A coupling is the size of eQVzz/h, for the isotope's tabulated quadrupole moment Q (Stone, IAEA, INDC(NDS)-0833, 2021). A site's number counts its element's sites in the structure's order."], "values": {"sites": {"Ru1": {"Vzz_1e21_V_per_m2": 0.17, "asymmetry": 0.0, "isotope": "101Ru", "quadrupole_coupling_size_MHz": 1.92, "highest_NQR_line_MHz": 0.577}, "Ru2": {"Vzz_1e21_V_per_m2": -0.88, "asymmetry": 0.0, "isotope": "101Ru", "quadrupole_coupling_size_MHz": 9.77, "highest_NQR_line_MHz": 2.93}, "Al": {"Vzz_1e21_V_per_m2": 0.52, "asymmetry": 0.0, "Vzz_axis": "along c", "isotope": "27Al", "quadrupole_coupling_size_MHz": 1.85, "highest_NQR_line_MHz": 0.554}, "Ge1": {"Vzz_1e21_V_per_m2": 0.2, "asymmetry": 0.0, "isotope": "73Ge", "quadrupole_coupling_size_MHz": 0.955, "highest_NQR_line_MHz": 0.159}, "Ge2": {"Vzz_1e21_V_per_m2": -0.77, "asymmetry": 0.0, "isotope": "73Ge", "quadrupole_coupling_size_MHz": 3.64, "highest_NQR_line_MHz": 0.606}}}, "structure": {"cell": {"a": 3.001, "c": 11.982}, "sites": [["Ru", "2g", 0, 0, 0.1278], ["Ru", "2g", 0, 0, 0.3752], ["Al", "1c", 0.5, 0.5, 0], ["Ge", "1d", 0.5, 0.5, 0.5], ["Ge", "2h", 0.5, 0.5, 0.2447]], "relaxed_in": "r²SCAN", "starting_structure": "a calculated one from the Alexandria database"}, "ground_state": {"method": "r²SCAN", "program": "dft", "energy_above_hull_meV_per_atom": 20, "magnetic_order": "none"}, "notes_on_the_results": {"notes": ["By Löwdin's projections, Al's p orbital along the axis of Vzz holds 0.69 electrons, and the two across it 0.72 each on average. These counts move charge from anions to cations, so they compare only between sites with like neighbours, and to about 0.03 electron. In our tests an imbalance of under 0.2 electron followed the gradient poorly.", "At Ru1, Ru2, Ge1 and Ge2, a coarser mesh of k-points may change the gradient by up to a quarter, or by 0.04 × 10²¹ V/m² where it is small."]}, "run_times": {"this_property": ["r²SCAN single point with electric field gradients (8 atoms, 3,610 k-points): 12 s on 16 vCPUs (AMD EPYC).", "r²SCAN single point with electric field gradients (8 atoms, 1,734 k-points): 20 s on 4 vCPUs (AMD EPYC).", "r²SCAN single point (8 atoms, 864 k-points): 20 s on 4 vCPUs (AMD EPYC).", "Together these used 5.9 vCPU-minutes."]}}